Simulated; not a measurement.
{"formula": "Sc3Mg2Cu", "space_group": "P4/mmm", "property": "optical response and colour of a metal", "method": {"name": "r²SCAN", "program": "dft", "known_error": "In our tests on 21 metals, its reflectance near 633 nm missed the measured one by 4 percentage points in the median, but by 19 to 28 in copper, TiN and AuAl₂, and in an earlier test by 38 in VN."}, "notes": ["The spectrum is that of independent particles, without local fields or spin–orbit coupling. The free electrons' damping isn't calculated, but taken as 0.1 eV. The transitions between bands are smeared by 0.1 eV, and their lifetimes, which would smooth peaks and dips, are left out.", "A reflectance is a flat surface's at normal incidence, and the colour is that of its mirror reflection in daylight. They and ε are means over polarisations. The film is free-standing and has that mean ε, and the sunlight is AM1.5G. The sphere is far smaller than the wavelength, and a value for a range is a mean over photon energy.", "The lowest plasmon is taken as the first energy at which ε₁ rises through zero with an ε₂ under 2, or under 5 if that zero is sharp. The strongest peak of energy loss can lie far higher. Over 8 eV ε₁ often grazes zero, so the plasmon can be many eV wide, and another zero could have counted. Its energy hasn't been tested against measurement."], "structure": {"cell": {"a": 3.25, "c": 12.134}, "sites": [["Sc", "1a", 0, 0, 0], ["Sc", "2g", 0, 0, 0.3709], ["Mg", "2h", 0.5, 0.5, 0.1829], ["Cu", "1d", 0.5, 0.5, 0.5]], "relaxed_in": "r²SCAN", "starting_structure": "a calculated one from the Alexandria database"}, "values": {"unscreened_plasma_energy_of_free_electrons_eV": 3.8, "least_unscreened_plasma_energy_over_polarisations_eV": 3.22, "polarisation_of_plasmon_and_onset": "across c", "lowest_plasmon_eV": 12.27, "interband_onset_eV": null, "reflectance_percent": {"450 nm": 49, "550 nm": 55, "633 nm": 58, "650 nm": 58}, "permittivity_at_633_nm": {"ε1": -5.9, "ε2": 13}, "interband_ε2": {"0.5 eV": 64, "0.75 eV": 42, "1 eV": 36, "1.25 eV": 22, "1.5 eV": 19, "2 eV": 13, "3 eV": 7.3, "5 eV": 8.2}, "plasmonic_quality_−ε1/ε2_at_633_nm": 0.45, "colour_CIELAB": {"L*": 79, "a*": 0, "b*": 7, "C*": 7}, "sunlight_absorbed_by_an_opaque_piece_percent": 40, "daylight_through_a_10_nm_film_percent": 36, "width_of_hyperbolic_range_eV": 0.0, "absorption_of_a_small_sphere_in_water_um2_per_um3": {"400 to 700 nm": 27, "700 to 1350 nm": 6.2}, "mean_interband_ε2_from_800_to_2500_nm": 34}, "ground_state": {"method": "r²SCAN", "program": "dft", "energy_above_hull_meV_per_atom": 14, "magnetic_order": "none"}, "notes_on_the_results": {"notes": ["The free electrons' plasma energy is 3.80 eV (4.1 across c and 3.2 along c). The plasmon is given for light polarised across c, where the crystal conducts best. That polarisation's ε₁ first rises through zero at 3.79 eV, but with an ε₂ of 5.4 that is too damped to count as a plasmon. The lowest zero that is sharp, or has little loss, is the plasmon at 12.27 eV.", "Up to 8 eV, the mean ε₂ of the transitions between bands has a local peak of 9.5 at 5.6 eV. For light polarised across c, the ε₂ of the transitions between bands is already over 1 at 0.3 eV, the lowest energy that is looked at, so no onset is given. A clear window, in which it stays under 1 just above the plasmon, is looked for only where the plasmon lies under 5 eV.", "At 633 nm, by axis, ε is −4.2 + 13i across c and −9.4 + 14i along c. Depending on the polarisation, it reflects 54% across c and 65% along c, a contrast of 10 points by the unrounded values.", "Between 0.5 and 5 eV, a small sphere of it in water absorbs with its most prominent peak at 3.68 eV, where its cross-section for each volume is 54 μm² per μm³ and ε is −0.77 + 5.7i for the polarisation that absorbs most. The sphere's plasmon needs ε₁ near −3.5 and a small ε₂.", "From 5.03 eV to 5.51 eV, ε₁ is negative for one polarisation and positive for another, and that is the widest of several such stretches. But to count as hyperbolic it has to be larger in size than ε₂ in both, and no such range is 0.05 eV wide. Within that stretch it comes nearest at 5.36 eV, where ε is −1.9 + 8.7i across c and 1.2 + 8.5i along c."]}, "run_times": {"this_property": ["r²SCAN single point with independent-particle optics (6 atoms, 484 k-points, 242-point k-mesh for the optics, 89 bands, k·p interpolation between the k-points): 50 s on 4 vCPUs (AMD EPYC)."]}}